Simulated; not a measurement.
{"material": "Pm-3n Mo₃Ge(100) on Pm-3m AuZn(100)", "family": "joints between two conductors", "design": {"substrate": "AuZn", "film": "Mo3Ge", "fit": 1}, "method": "One abrupt interface between two stoichiometric slabs in vacuum, at 0 K, with the film strained to the substrate. Indices are on the axes of each space group's standard setting. Each crystal was relaxed beforehand in r²SCAN+rVV10 in VASP. The learned potential PET-MAD ranked its faces and endings, and with D3 chose the arrangement, and but for magnetic metals and some other magnets set the film's thinning and inner displacements and each slab's far face, which DFT holds as they are. r²SCAN+rVV10 in our DFT code (PAW, 480 eV, dipole correction) relaxed up to 6 Å on each side of the interface, and the same atoms of each slab alone, for up to three pairs of endings. The values are those of the pair with the highest work of separation less the cost of its two cuts, which is the potential's less what the bare slabs gain in DFT.", "check_against_measurements": {"summary": "The works were compared with published values for 30 pairs. The 6 pairs of solid elements, whose values rest on estimated surface energies, were 0.27 J/m² off (root mean square), but the 24 of a metal on a carbide, nitride or boride, mostly measured as liquid drops and then raised by 28% (the median by which the solid metals' calculated surface energies exceed their liquids' measured surface tensions), were 1.3 J/m² too high on average, and their differences hardly beat predicting none (1.15 against 1.26 J/m²). The work functions of 41 faces, nearly all of elements, were 0.31 eV off, and 0.11 eV too low on average. Works between other compounds, and the distance, are unchecked. About a fifth of the library was added after this comparison: most of its magnets, ordered alloys and semimetals, every crystal of over 24 atoms, and those with Pr, Nd or a noble gas.", "properties": {"work of separation": {"bar": "missed, with an error in a change of 1.18 J/m², against a bar of 0.45 and 1.44 for predicting no change", "least_change_taken_as_resolved": "1.45 J/m²"}, "contact potential": {"bar": "missed, with an error in a change of 0.41 eV, against a bar of 0.30 and 0.82 for predicting no change", "least_change_taken_as_resolved": "0.45 eV"}}}, "warnings": ["Nothing tests how far the two crystals would react in time, or whether this interface could be grown. Other faces, endings or oxygen contents can give very different values."], "caution": "Some of these results are doubtful; see the notes after them.", "substrate": {"formula": "AuZn", "space_group": "Pm-3m", "lattice_lengths_A": [3.14, 3.14, 3.14], "face": "(100)", "cells_in_the_ending": 1, "outer_planes_before_relaxing": "Zn, Au at 1.6 Å", "on_the_relaxed_bare_face": "each element's outermost atom lies at a depth of 0.0 Å for Zn and 0.6 Å for Au", "bare_work_function_eV": 4.41}, "film": {"formula": "Mo3Ge", "space_group": "Pm-3n", "lattice_lengths_A": [4.932, 4.932, 4.932], "face": "(100)", "cells_in_the_ending": 1, "outer_planes_before_relaxing": "Mo, Mo₂Ge at 1.2 Å, Mo at 2.5 Å", "on_the_relaxed_bare_face": "each element's outermost atom lies at a depth of 0.0 Å for Mo and 0.8 Å for Ge", "note": "The lattice lengths are the unstrained crystal's, and the bare levels the strained film's.", "bare_work_function_eV": 4.08}, "fit": "2 cells of Mo₃Ge(100) on 5 of AuZn(100), with [01-1] along [012], in 49.3 Å² and 80 atoms; the film is strained by +0.7% and +0.7% in the plane and −0.2% along its normal", "values": {"work_of_separation_J_per_m2": 3.47, "shortest_distance_across_A": 2.49, "contact_potential_eV": -0.33}, "standard_errors": {}, "definitions": {"work_of_separation_J_per_m2": "The energy to part the interface into two relaxed slabs, with the film still strained.", "shortest_distance_across_A": "The shortest distance between an atom of the substrate and one of the film.", "contact_potential_eV": "The film's work function less the substrate's, on the bare faces that join."}, "search": ["the learned potential PET-MAD, with D3's dispersion, relaxed 32 placings of 4 pairs of endings, and has a work of separation of 3.60 J/m² for this one", "AuZn ends, before relaxing and in one cell of its face, in Zn, Au at 1.6 Å", "Mo₃Ge ends, before relaxing and in one cell of its face, in Mo, Mo₂Ge at 1.2 Å, Mo at 2.5 Å"], "other_endings": ["in the same DFT with AuZn ending in Au, Zn at 1.6 Å, which ranks 0.25 J/m² behind: contact potential −0.79 eV and work of separation 3.33 J/m², with a bare work function of 4.87 eV for AuZn and Ge–Au nearest across (its joined cell's furthest atom, of Zn, moved 2.43 Å; less sure, for a rearranged joined cell, a rearranged bare slab and a slab that may have changed form)", "in the same DFT with Mo₃Ge ending in Mo₂Ge, Mo at 1.2 Å, Mo₂Ge at 2.5 Å, which ranks 0.64 J/m² behind: contact potential +0.23 eV and work of separation 2.81 J/m², with a bare work function of 4.64 eV for Mo₃Ge and Mo–Zn nearest across (its joined cell's furthest atom, of Au, moved 1.30 Å; less sure, for a rearranged joined cell and a rearranged bare slab)"], "bonding": "shortest distance across 2.49 Å (Ge–Zn, the film's atom first); contacts within 1.17 times their covalent radii and 0.7 Å of both atoms' shortest: Ge–Zn 6.1 per nm² at 2.49–2.65 Å, Mo–Zn 40.6 per nm² at 2.66–3.09 Å, Mo–Au 8.1 per nm² at 2.77–3.24 Å", "structure": {"cell_A": [[3.14, 6.28, 0.0], [-6.28, 3.14, 0.0], [0.0, 0.0, 38.4]], "symbols": "Au Zn Au Zn Au Zn Au Zn Au Zn Au Zn Au Zn Au Zn Au Zn Au Zn Au Zn Au Zn Au Zn Au Zn Au Zn Au Zn Au Zn Au Zn Au Zn Au Zn Mo Mo Ge Mo Mo Mo Ge Mo Mo Mo Ge Mo Mo Mo Ge Mo Mo Mo Ge Mo Mo Mo Ge Mo Mo Mo Ge Mo Mo Mo Ge Mo Mo Mo Ge Mo Mo Mo Ge Mo", "substrate_atoms": 40, "positions_from_the_learned_potential_A": [[-3.14, 3.14, 7.67], [-1.57, 4.71, 9.08], [-3.14, 3.14, 10.74], [-1.57, 4.71, 12.28], [-3.22, 3.16, 13.9], [-1.51, 4.69, 15.15], [-2.79, 3.35, 16.92], [-1.6, 6.14, 18.87], [-3.14, 6.28, 7.67], [-1.57, 7.85, 9.08], [-3.14, 6.28, 10.74], [-1.57, 7.85, 12.28], [-3.15, 6.29, 13.82], [-1.54, 8.1, 15.59], [-3.1, 6.24, 16.72], [-4.45, 2.53, 18.67], [3.14, 6.28, 7.67], [-4.71, 4.71, 9.08], [-6.28, 3.14, 10.74], [-4.71, 4.71, 12.28], [-3.14, 9.4, 13.91], [-4.96, 4.67, 15.74], [2.77, 5.83, 17.15], [-4.13, 5.17, 18.81], [-0.0, 3.14, 7.67], [1.57, 4.71, 9.08], [0.0, 3.14, 10.74], [1.57, 4.71, 12.28], [0.01, 3.04, 13.79], [1.44, 4.54, 15.31], [-0.28, 2.19, 17.82], [0.4, 4.45, 18.59], [-0.0, 6.28, 7.67], [-1.57, 1.57, 9.08], [0.0, 6.28, 10.74], [-1.57, 1.57, 12.28], [0.04, 6.37, 13.79], [-1.45, 1.62, 15.47], [-0.08, 6.22, 16.64], [0.84, 7.05, 18.89], [0.77, 2.97, 30.52], [-4.74, 3.79, 30.52], [-2.77, 5.73, 30.73], [-3.55, 8.09, 29.74], [-3.95, 5.34, 28.32], [-1.6, 6.12, 28.31], [0.37, 4.16, 28.26], [-3.55, 8.09, 27.19], [0.76, 2.99, 25.91], [-4.74, 3.77, 25.91], [-2.77, 5.73, 25.91], [-3.56, 8.09, 24.72], [-3.95, 5.34, 23.48], [-1.6, 6.12, 23.48], [0.37, 4.15, 23.46], [-3.55, 8.07, 22.23], [0.75, 2.99, 21.0], [-4.74, 3.78, 21.09], [-2.79, 5.72, 21.05], [-3.56, 8.03, 19.82], [-0.8, 7.68, 30.52], [-0.03, 5.36, 30.52], [-1.2, 1.02, 30.73], [-1.98, 3.38, 29.74], [0.76, 6.91, 28.32], [-0.03, 1.41, 28.31], [-4.34, 2.59, 28.26], [-1.98, 3.38, 27.19], [-0.81, 7.7, 25.91], [-0.03, 5.34, 25.91], [-1.2, 1.02, 25.91], [-1.98, 3.38, 24.7], [0.77, 6.9, 23.47], [-0.03, 1.41, 23.49], [-4.33, 2.59, 23.48], [-1.98, 3.38, 22.19], [-0.8, 7.69, 21.07], [-0.02, 5.36, 21.08], [-1.13, 1.02, 21.04], [-2.03, 3.42, 19.75]], "relaxed_positions_A": [[-3.14, 3.14, 7.67], [-1.57, 4.71, 9.08], [-3.14, 3.14, 10.74], [-1.57, 4.71, 12.28], [-3.21, 3.13, 13.85], [-1.51, 4.63, 15.1], [-2.72, 3.32, 16.97], [-1.64, 6.18, 18.81], [-3.14, 6.28, 7.67], [-1.57, 7.85, 9.08], [-3.14, 6.28, 10.74], [-1.57, 7.85, 12.28], [-3.13, 6.29, 13.77], [-1.57, 8.15, 15.6], [-3.1, 6.21, 16.63], [-4.52, 2.6, 18.6], [3.14, 6.28, 7.67], [-4.71, 4.71, 9.08], [-6.28, 3.14, 10.74], [-4.71, 4.71, 12.28], [-3.12, 9.44, 13.86], [-4.98, 4.6, 15.83], [2.68, 5.78, 17.21], [-4.09, 5.22, 18.78], [-0.0, 3.14, 7.67], [1.57, 4.71, 9.08], [0.0, 3.14, 10.74], [1.57, 4.71, 12.28], [0.03, 3.02, 13.76], [1.48, 4.57, 15.23], [-0.25, 2.13, 17.95], [0.35, 4.48, 18.5], [-0.0, 6.28, 7.67], [-1.57, 1.57, 9.08], [0.0, 6.28, 10.74], [-1.57, 1.57, 12.28], [0.04, 6.36, 13.75], [-1.41, 1.63, 15.48], [-0.11, 6.23, 16.56], [0.77, 7.09, 18.83], [0.74, 3.0, 30.52], [-4.77, 3.82, 30.52], [-2.8, 5.77, 30.73], [-3.59, 8.12, 29.74], [-3.98, 5.37, 28.32], [-1.63, 6.16, 28.32], [0.34, 4.2, 28.26], [-3.59, 8.12, 27.19], [0.73, 3.02, 25.91], [-4.77, 3.81, 25.91], [-2.81, 5.77, 25.91], [-3.59, 8.12, 24.72], [-3.97, 5.38, 23.47], [-1.65, 6.15, 23.48], [0.33, 4.18, 23.46], [-3.6, 8.1, 22.23], [0.69, 3.03, 20.92], [-4.76, 3.82, 21.1], [-2.82, 5.76, 21.04], [-3.6, 8.08, 19.85], [-0.83, 7.71, 30.52], [-0.06, 5.39, 30.52], [-1.23, 1.06, 30.73], [-2.02, 3.41, 29.74], [0.73, 6.94, 28.32], [-0.06, 1.45, 28.32], [-4.37, 2.63, 28.26], [-2.02, 3.41, 27.19], [-0.84, 7.73, 25.91], [-0.06, 5.38, 25.91], [-1.24, 1.06, 25.91], [-2.02, 3.41, 24.7], [0.76, 6.95, 23.46], [-0.08, 1.44, 23.48], [-4.37, 2.62, 23.48], [-2.01, 3.39, 22.2], [-0.87, 7.75, 21.03], [-0.06, 5.39, 21.07], [-1.18, 1.06, 21.0], [-2.08, 3.44, 19.78]], "largest_force_eV_per_A": 0.075}, "notes_on_the_results": {"warnings": ["The joined cell has rearranged, moving an atom of Zn in AuZn by 1.5 Å, and another search could end elsewhere.", "The crystals have begun to react or mix, and the values include that. These atoms have lost at least half of their shortest bonds to their own crystal, and are bonded to the other: 1 Zn of AuZn (from Au to Ge).", "Alone, the slab of AuZn has rearranged, moving an atom of Au by 1.7 Å. Its bare levels are that slab's, and the work is measured against it.", "In the joined cell, through much of the slab of AuZn, some distances between neighbours have changed by about 0.4 Å beyond any strain, so it may no longer have the structure that is named."]}, "run_times": ["structure search with the learned potential PET-MAD and D3 (80 atoms): 231 s on 16 vCPUs (AMD EPYC).", "r²SCAN+rVV10 relaxation of a slab in our DFT code, 7 runs (40 to 80 atoms): 42 to 146 s each on 16 vCPUs (AMD EPYC, Intel Xeon).", "r²SCAN+rVV10 single point of a slab in our DFT code, 7 runs (40 to 80 atoms): 47 to 255 s each on 16 vCPUs (AMD EPYC, Intel Xeon)."]}